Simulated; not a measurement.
{"formula": "AgCuIn2S4", "space_group": "I-42m", "property": "surface energy and band edges", "of": {"face": "(1 0 3)", "termination": "half a plane of Ag, with S at 0.28 Å beneath it as cut"}, "method": {"name": "r²SCAN on a slab, with HSE06 for the band edges that are marked so", "program": "dft", "known_error": "In our tests on ten faces, ionisation energies were on average 0.4 eV off in HSE06 and 0.8 in r²SCAN, and up to 1.1 and 1.7 too low (MgO), and seven faces' affinities 0.3 and 0.4 eV off on average, and up to 0.9 and 1.2; the surface energy is untested."}, "notes": ["The cut leaves half of one plane on each side, and a face that ends in a whole plane can have very different values.", "The cut breaks 3.4 Ag–S (2.55 Å), 3.4 Cu–S (2.30 Å) and 3.4 In–S (2.49 Å) bonds per nm², for the two new faces together.", "The slab is bare and stoichiometric. A learned potential (PET-OMat) chose its cut and starting positions, from which r²SCAN relaxed it, with its middle held. A reconstruction may have been missed.", "The remaining notes are on the crystal's structure and ground state.", "r²SCAN puts Cu's and Ag's filled d levels too high, so such a compound's gap is typically 0.6 to 1.1 eV too narrow, and can close."], "caution": "Some of these results are doubtful; see the notes after them.", "structure": {"cell": {"a": 5.681, "c": 11.296}, "sites": [["Ag", "2a", 0, 0, 0], ["Cu", "2b", 0, 0, 0.5], ["In", "4d", 0, 0.5, 0.25], ["S", "8i", 0.2316, 0.2316, 0.3803]], "relaxed_in": "r²SCAN", "starting_structure": "a calculated one from the Alexandria database", "slab": {"atoms": 96, "thickness_A": 18.8, "surface_cell": {"a": 5.68, "b": 20.45, "gamma": 90.0}}}, "values": {"surface_energy_J_per_m2": 0.49, "ionisation_energy_eV": 5.32, "electron_affinity_eV": 5.01, "ionisation_energy_hse06_eV": 5.91, "electron_affinity_hse06_eV": 4.82, "gap_at_face_eV": 0.31, "tensile_surface_stress_averaged_over_directions_N_per_m": 0.3, "outer_atoms_move_out_from_slab_middle_A": {"Ag": -0.82}}, "ground_state": {"method": "r²SCAN", "program": "dft", "energy_above_hull_meV_per_atom": 6, "magnetic_order": "none"}, "notes_on_the_results": {"notes": ["Another cut of this face gives 0.47 J/m², as the mean of its two sides.", "Another cut of this face, which the learned potential puts about as low or lower, wasn't calculated to the end or failed a check."]}, "run_times": {"this_property": ["The learned potential PET-OMat, first guess at the structure, which DFT may not use (8 atoms): 10 s on 4 vCPUs (Intel Xeon).", "The learned potential PET-OMat, screening and relaxations of candidate slabs, 3 runs (at most 128 atoms): from 57 s (1 face) to 4.5 min (13 faces) on 16 vCPUs, summing to 6.6 min.", "r²SCAN relaxation in a fixed cell, 8 runs (cell with vacuum): from 35 s (48 atoms, 9 k-points, 5 steps) to 2.5 min (96 atoms, 6 k-points, 5 steps) on 16 vCPUs (AMD EPYC), summing to 11 min.", "r²SCAN single point, 15 runs: from 13 s (16 atoms, 99 k-points) to 2.2 min (48 atoms, 60 k-points, cell with vacuum) on 16 vCPUs (AMD EPYC), summing to 16 min.", "r²SCAN single point, 7 runs: from 23 s (8 atoms, 170 k-points) to 2.3 min (8 atoms, 1,260 k-points) on 4 vCPUs (AMD EPYC), summing to 5.6 min.", "r²SCAN single point with band energies, 4 runs (cell with vacuum): from 79 s (64 atoms, 16 k-points, bands at 16 k-points) to 4.2 min (96 atoms, 9 k-points, bands at 14 k-points) on 16 vCPUs (AMD EPYC), summing to 12 min.", "r²SCAN single point with band energies, 2 runs (8 atoms, bands at 1 k-point): 7 s (75 k-points) and 8 s (5×5×5 k-mesh) on 4 vCPUs (AMD EPYC).", "HSE06 single point, 5 runs: from 13 s (8 atoms, 75 k-points) to 5.0 min (64 atoms, 4 k-points, cell with vacuum) on 16 vCPUs (AMD EPYC), summing to 12 min.", "Together these used 16 vCPU-hours.", "These runs were for 5 cuts of its faces together."]}}